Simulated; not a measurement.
{"formula": "TlHoCoCl6", "space_group": "P312", "property": "effective masses", "method": {"name": "r²SCAN+U+rVV10 without spin–orbit coupling or phonons, as the bare bands' conductivity masses, averaged over each edge's carriers at 300 K", "program": "Our DFT code and BoltzTraP2 26.3.1"}, "notes": ["A carrier's mass is the harmonic mean over directions.", "The distance to the next band is the least at one k-point, among the states within 0.1 eV of the edge.", "The masses are averaged over magnetic domains.", "Spin–orbit coupling on its heavy atoms can change the masses markedly.", "Real 4f levels, which are left out, can lie within the gap, and then take the place of a band edge.", "The moments are held in their order, which a real crystal may have lost at 300 K. Another order, even of nearly the same energy, can halve or double a heavy mass.", "Values are capped at 50 mₑ. A heavier mass is only rough, and the interpolation's noise can make it far too light.", "These masses can depend strongly on the U, and with the same U two codes differed by a quarter in one of our tests. Real carriers in such a crystal may hop as small polarons, which are left out.", "The remaining notes are on the crystal's structure and ground state.", "Ho is calculated as trivalent, with its 4f electrons held in the core, so their moment and levels are left out. Its PAW file is pslibrary's, regenerated with an added f projector that was set by agreement with VASP.", "VASP's runs for spin–orbit coupling didn't start from the ground state's filling of the orbitals, and with a U they may have ended in others.", "In our tests on five chlorides and bromides, the gap in r²SCAN with a U was up to 1.5 eV too narrow.", "The ground state's values with spin–orbit coupling are our DFT code's without it, plus the changes that VASP finds in r²SCAN+U, since our DFT code can't add it with our PAW files that hold 4f electrons in the core.", "r²SCAN+U+rVV10 can choose the wrong magnetic order, or give one to a crystal that really has none."], "caution": "Some of these results are doubtful; see the notes after them.", "values": {"electron_mass_mₑ": "over 50", "electron_masses_by_direction_mₑ": {"in the ab plane": "over 50", "along c": "over 50"}, "electron_density_of_states_mass_mₑ": 19, "effective_density_of_conduction_states_at_300_K_per_cm3": 2.1e+21, "distance_to_the_next_conduction_band_of_its_spin_eV": 0.61, "hole_mass_mₑ": 1.3, "hole_masses_by_direction_mₑ": {"in the ab plane": 1.8, "along c": 0.84}, "hole_density_of_states_mass_mₑ": 2.0, "effective_density_of_valence_states_at_300_K_per_cm3": 7.2e+19, "distance_to_the_next_valence_band_of_its_spin_eV": 0.06}, "structure": {"cell": {"a": 6.59, "c": 6.901}, "sites": [["Tl", "1a", 0, 0, 0], ["Ho", "1d", "1/3", "2/3", 0.5], ["Co", "1f", "2/3", "1/3", 0.5], ["Cl", "6l", 0.3756, 0.018, 0.2918]], "relaxed_in": "r²SCAN+U+rVV10 (U = 2.3 eV on Co)", "starting_structure": "a calculated one from the Alexandria database"}, "ground_state": {"method": "r²SCAN+U+rVV10", "program": "our DFT code", "energy_above_hull_meV_per_atom": 45, "magnetic_order_without_4f_moments": "antiferromagnetic", "kind_of_order_is_decided_in_this_method": false}, "notes_on_the_results": {"notes": ["Electrons: 160 mₑ in the ab plane and 190 along c, with a harmonic mean of 170. Their density-of-states mass, with all bands and valleys, is 19.0 mₑ. At the edge's own wavevector, the next band of its spin lies 0.72 eV higher. Among the states within 0.1 eV of the edge, that vertical distance falls to about 0.61 eV.", "The magnetic cell is twice as large as the crystal's primitive cell. That folds the bands, so the next band can be the same one, brought from another wavevector.", "The remaining notes are on the crystal's structure and ground state.", "The magnetic order is undecided, since the lowest states are too close to rank with confidence.", "The gap depends on the order: in r²SCAN+U+rVV10 and on the same k-points, another state, with a net moment of 3.0 μB per formula unit, has a gap that is 0.11 eV narrower."], "on_the_method": {"known_error": "We have no test on magnets or on bands as narrow as its electrons', whose masses depend strongly on the functional and the U, and whose real carriers often hop as small polarons."}}, "run_times": {"this_property": ["Our DFT code, r²SCAN+U+rVV10 single point with band energies, 6 runs (18 atoms, 96 k-points, spin-polarised): from 28 s (bands at 2 k-points) to 3.3 min (bands at 320 k-points) on 16 vCPUs, summing to 12 min.", "BoltzTraP2, band interpolation and Boltzmann transport (18 atoms, 6 bands, 495 irreducible k-points): 4 s on 4 vCPUs (AMD EPYC).", "Together these used 3.1 vCPU-hours."]}}